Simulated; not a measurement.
{"step": "Ti(HBr)NBr3* → TiNBr3* + HBr*", "face": "TiN(100)", "about": "Part of a network of reactions for the thermal atomic layer deposition of TiN on itself. The slab was cut from the crystal at rev-vdW-DF2's lattice (a = 4.230 Å), and is 6.4 Å thick, with its lowest 50% of atoms held and N and Ti outermost. In rev-vdW-DF2 it had the lowest surface energy of 6 endings with the film's own formula, of 6 low-index faces that aren't polar, each in its smallest cell. In rev-vdW-DF2's tests of this slab with Cl, CO and an adatom, a finer k-mesh than the energies' moved an energy of adsorption by up to 0.03 eV (1.4%), a wider cell (where the site was the same) by 0.010 eV (0.5%), and more held layers by 0.12 eV (6.2%), where the percentages are of those energies' mean size. Its low work function can bring the program's warning of density in the vacuum, but 7.5 Å more vacuum moved the energies of NH₃, NH₂ and Br by under 0.001 eV (0.1% of their binding). Vibrations are taken on a rigid slab, so by the reduced mass the stretch of a bond to one of its N, other than H's, can be a quarter or more too low.", "method": "Plane-wave PAW DFT in our DFT code. rev-vdW-DF2 made the structures and vibrations, from starts that learned potentials proposed, and r²SCAN+rVV10, optB88-vdW and RPBE are single points on those structures. optB88-vdW is close kin to rev-vdW-DF2, so their agreement shows little, and RPBE has no dispersion, so it binds large fragments too weakly. A star marks what is adsorbed. Each fragment is alone in its cell on a clean face, where a film that grows is crowded and rough. Energies are electronic, with no zero-point energy unless they say so. The slab is Ti48N48, with its lowest 48 atoms held, in a cell of 1.07 nm² by 27.5 Å, with a dipole correction. Its k-mesh is 2×2 shifted for structures and 3×3 for energies, which are extrapolated from a Gaussian smearing of 0.2 eV. Each energy had a search for lower electronic states. rev-vdW-DF2's also tested for a magnet, and the other methods have spin only where it found one. Wavenumbers are with the slab held still, so by the reduced mass the stretch of a bond to one of its atoms is too low, by up to about half where that atom is much the lighter. Reactants and products are each at their lowest found, and apart, from runs that aren't among those timed here. Atoms count as bonded within 1.22 times the sum of their covalent radii plus 0.1 Å, and hollows of different stacking aren't told apart.", "search": "The learned potential PET-MAD began 18 scans and 40 guesses with the bonds half made, and refined the lowest, which it also tried at 24 other places. Another learned potential climbed from 32 copies of the lowest tops. DFT tried 2 of the lowest paths, and a lower one may exist. Moves between sites and conformers are taken to be faster than the step. One calculator jumped between all these structures, which is the likely cause of any warning on its trajectory's energy.", "known_errors": ["Against 15 barriers of small molecules on Ru, Rh, Ir and NiAl, derived from measurements (three are those of functionals that match molecular beams, one of them RPBE), the mean absolute error was 0.41 eV (46% of the mean size) in rev-vdW-DF2, 0.50 (55%) in r²SCAN+rVV10, 0.35 (39%) in optB88-vdW and 0.16 (18%) in RPBE. On average rev-vdW-DF2 put the 7 from the gas 0.56 eV (77%) too low, the 5 splittings on the surface 0.29 eV (31%) too low and the 3 recombinations 0.28 eV (22%) too high. In rev-vdW-DF2, 29 differences between them of over 0.2 eV (0.87 on average) were 58% off, and 86% had the right sign. So rev-vdW-DF2 missed our pass mark (0.2 eV and 25%, with differences under 50% off and 85% right in sign). RPBE met it. Trends between faces are barely tested. No measured case had a halogen, a precursor or a large ligand, or was on Mo or a silicide.", "In all 26 whole reactions that were checked against tabulated enthalpies (of metal halides, carbonyls and RuO₄), all four methods put the way from the gaseous precursor to the film too far uphill, by a mean 1.6 to 1.9 eV a molecule (47% to 57% of the mean size). Their spread doesn't show this error, and how it's shared among the steps is unknown.", "A random 162 steps were searched again on PET-MAD alone, about three times as hard and from another seed. In rev-vdW-DF2 its top was over 0.1 eV lower (about 14% of a typical barrier) in 24, and that much higher in 11. Only 10 of the lower ones were converged saddles that lead to the products, and those were at most 0.5 eV lower.", "As a test of the program alone, VASP made r²SCAN+rVV10 single points on the same structures for 1099 steps of smaller fragments without spin. Its barriers differed from our DFT code's by a mean 0.004 eV (0.6% of their mean size), and by at most 0.03."], "outcome": "On the lowest proposed path DFT couldn't converge this step's saddle, so the barrier is only an estimate, which may be too high or too low. The top is no stationary point: DFT relaxed it with its reacting coordinates held where PET-MAD's path was highest, and with springs on any other bond within the adsorbate that was about to part. ", "in_rev-vdW-DF2": {"apart": {"Ti(HBr)NBr3*": "Ti to 1 N and 4 Ti; Br to 1 Ti (×3); N to 1 Ti", "TiNBr3*": "Ti to 1 N and 4 Ti; Br to 1 Ti (×3); N to 1 Ti"}, "at_the_top": {"bonds_to_the_slab_Å": {"Ti1–N(s)": [2.01], "Ti1–Ti(s)": [2.77, 3.09, 3.09, 3.23], "Br4–Ti(s)": [2.67], "Br5–Ti(s)": [2.67], "Br6–Ti(s)": [2.67], "N7–Ti(s)": [1.83]}, "own_bonds_Å": {"Br2–H3": 1.44, "Ti1–Br4": 2.55, "Ti1–Br5": 2.55, "Ti1–Br6": 2.77, "Ti1–N7": 1.76}, "bader_charge_e": -1.25, "bader_charges_e": {"Ti1": 1.73, "Br2": -0.17, "H3": 0.14, "Br4": -0.59, "Br5": -0.59, "Br6": -0.65, "N7": -1.12}, "work_function_eV": {"clean": 3.17, "with_it": 5.13}, "d_band_centre_of_the_bonded_atoms_when_clean_eV": 0.79, "largest_move_of_a_slab_atom_Å": 0.38, "wavenumbers_cm-1": "8i 16 36 50 66 76 98 103 116 121 130 156 196 211 241 259 292 313 626 779 2402", "structure_Å": "Ti1 0.00 0.00 2.12; Br2 1.79 -0.80 6.23; H3 2.31 -0.46 4.93; Br4 -0.32 2.48 2.63; Br5 0.66 -2.42 2.62; Br6 2.67 0.55 2.62; N7 -1.72 -0.35 2.03; Ti(s) -0.23 2.20 -0.03; Ti(s) 2.36 0.47 -0.03; Ti(s) -1.97 -0.40 0.22; Ti(s) 0.63 -2.12 -0.03; N(s) 0.20 0.04 0.13"}}, "notes": ["HBr* has no energy, as it relaxed to Br* + H*.", "In RPBE the top lies below the reactants or the products, so the barrier is only the rise to the higher of those."], "doubts": ["Some of these results are doubtful; see the notes after them."], "notes_on_the_results": {"doubts": ["No minimum was found for HBr on this face, so the barrier leaves out the products. With HBr as a gas they lie 0.28 eV above the reactants in rev-vdW-DF2, and 0.14 eV above this top, so freeing it takes at least that much more."]}, "run_times": ["a search for a fragment's poses with the learned potential PET-MAD (103 atoms): 568 s on 16 vCPUs (AMD EPYC).", "a search for a step's saddles with the learned potential PET-MAD (103 atoms): 987 s on 16 vCPUs (Intel Xeon).", "rev-vdW-DF2 search for a saddle and its ends in our DFT code, with the learned potential PET-MAD choosing the steps (103 atoms): 429 s on 16 vCPUs (AMD EPYC).", "rev-vdW-DF2 relaxation of a slab in our DFT code (96 atoms): 72 s on 16 vCPUs (Intel Xeon).", "rev-vdW-DF2 single point on a slab in our DFT code, with a search for lower electronic states, 3 runs (96 to 103 atoms): 30 to 1,072 s each on 16 vCPUs (AMD EPYC, Intel Xeon).", "r²SCAN+rVV10 single point on a slab in our DFT code, with a search for lower electronic states, 2 runs (96 to 103 atoms): 174 to 222 s each on 16 vCPUs (AMD EPYC).", "optB88-vdW single point on a slab in our DFT code, with a search for lower electronic states, 2 runs (96 to 103 atoms): 52 to 63 s each on 16 vCPUs (AMD EPYC).", "RPBE single point on a slab in our DFT code, with a search for lower electronic states, 2 runs (96 to 103 atoms): 105 to 204 s each on 16 vCPUs (AMD EPYC, Intel Xeon).", "searches for saddles and their ends with a learned potential, and not DFT (103 atoms): 30 s on one shared H100.", "rev-vdW-DF2 force constants of an adsorbate by finite differences in our DFT code, 2 runs (103 atoms): 240 to 316 s each on 16 vCPUs (AMD EPYC)."]}